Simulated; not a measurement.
{"formula": "BaCoAs2", "space_group": "Fmm2", "property": "electric field gradients and quadrupole couplings", "method": {"name": "r²SCAN", "program": "dft", "known_error": "In our tests on 74 crystals, none a known magnet or with a U, 83 quadrupole couplings lay typically 10% from the measured ones, but small ones can be far off, and in four salts with nearly degenerate d orbitals Fe's Mössbauer splittings were mostly 1.6 to 3 times too large."}, "notes": ["The gradients are for atoms at rest. Vzz is the tensor's principal value of largest size. A coupling is the size of eQVzz/h, for the isotope's tabulated quadrupole moment Q (Stone, IAEA, INDC(NDS)-0833, 2021). A site's number counts its element's sites in the structure's order.", "The gradients are those of the magnetic state, whose order, uneven filling of the orbitals or slight distortion can give a site a gradient or an asymmetry that the structure's symmetry forbids. Where it makes a site's atoms differ, the largest is given. An NQR line leaves out the hyperfine field of that order, which would split it.", "The remaining notes are on the crystal's structure and ground state.", "r²SCAN puts the magnetic metals Cr, Fe and Co too low in energy beside many of their compounds, so one that has been made can seem unstable, most of all where that element is among its competing phases.", "r²SCAN can give a metal moments that are too large, or that the real one lacks, and can choose the wrong order."], "caution": "Some of these results are doubtful; see the notes after them.", "structure": {"cell": {"a": 5.838, "b": 22.782, "c": 5.608}, "sites": [["Ba", "8c", 0, 0.1162, 0], ["Co", "8b", 0.25, 0.25, 0.2484], ["As", "8c", 0, 0.1979, 0.4985], ["As", "8d", 0.2113, 0, 0.2802]], "relaxed_in": "r²SCAN", "starting_structure": "a calculated one from the Alexandria database"}, "values": {"sites": {"Ba": {"Vzz_1e21_V_per_m2": -8.76, "asymmetry": 0.03, "isotope": "137Ba", "quadrupole_coupling_size_MHz": 50.0, "highest_NQR_line_MHz": 25.0}, "Co": {"Vzz_1e21_V_per_m2": -3.16, "asymmetry": 0.53, "isotope": "59Co", "quadrupole_coupling_size_MHz": 32.1, "highest_NQR_line_MHz": 6.67}, "As1": {"Vzz_1e21_V_per_m2": -0.41, "asymmetry": 0.02, "Vzz_axis": "along a", "isotope": "75As", "quadrupole_coupling_size_MHz": 3.05, "highest_NQR_line_MHz": 1.52}, "As2": {"Vzz_1e21_V_per_m2": -34.2, "asymmetry": 0.2, "Vzz_axis": "along b", "isotope": "75As", "quadrupole_coupling_size_MHz": 257, "highest_NQR_line_MHz": 130}}}, "ground_state": {"method": "r²SCAN", "program": "dft", "energy_above_hull_meV_per_atom": 71, "magnetic_order": "antiferromagnetic"}, "notes_on_the_results": {"notes": ["By Löwdin's projections, As1's p orbital along the axis of Vzz holds 1.29 electrons, and the two across it 1.29 each on average; As2's p orbital along the axis of Vzz holds 1.48 electrons, and the two across it 0.98 each on average. These counts move charge from anions to cations, so they compare only between sites with like neighbours, and to about 0.03 electron. In our tests such counts followed large changes of a gradient, but not always those of about 10%.", "At Ba and Co, a coarser mesh of k-points may change the gradient by up to a quarter, or by 0.04 × 10²¹ V/m² where it is small.", "The remaining notes are on the crystal's structure and ground state.", "Against the structure on which the magnetic orders were first compared, the lowest one's relaxation shifts atoms by up to 0.04 Å."]}, "run_times": {"this_property": ["r²SCAN single point with electric field gradients, 2 runs (16 atoms, spin-polarised): 4.9 min (280 k-points) and 8.1 min (512 k-points) on 16 vCPUs (Intel Xeon).", "r²SCAN single point (16 atoms, 288 k-points, spin-polarised): 2.9 min on 16 vCPUs (Intel Xeon).", "Together these used 4.2 vCPU-hours."]}}